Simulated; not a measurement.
{"formula": "TiNiSn", "space_group": "F-43m", "property": "surface energy and band edges", "of": {"face": "(1 0 0)", "termination": "half a plane of Ni, with TiSn at 1.48 Å beneath it as cut"}, "method": {"name": "r²SCAN on a slab, with HSE06 for the band edges that are marked so", "program": "dft", "known_error": "In our tests on ten faces, ionisation energies were on average 0.4 eV off in HSE06 and 0.8 in r²SCAN, and up to 1.1 and 1.7 too low (MgO), and seven faces' affinities 0.3 and 0.4 eV off on average, and up to 0.9 and 1.2; the surface energy is untested."}, "notes": ["The slab has no spin, so any moment that Ni would take up at the face is left out.", "The band edges given are the crystal's own.", "The surface stress is rough: in our test on one face of a metal, it went from 0.8 to 1.9 N/m with the mesh and the thickness.", "The cut leaves half of one plane on each side, and a face that ends in a whole plane can have very different values.", "The cut breaks 11.5 Ni–Sn (2.56 Å), 11.5 Ti–Ni (2.56 Å) and 11.5 Ti–Sn (2.95 Å) bonds per nm², for the two new faces together.", "The slab is bare and stoichiometric. A learned potential (PET-OMat) chose its cut and starting positions, from which r²SCAN relaxed it, with its middle held. A reconstruction may have been missed.", "The values leave out spin–orbit coupling.", "The remaining notes are on the crystal's structure and ground state.", "In an intermetallic compound, boride, carbide or silicide of a transition metal, the gap in r²SCAN can be too wide as well as too narrow."], "caution": "Some of these results are doubtful; see the notes after them.", "values": {"surface_energy_J_per_m2": 2.04, "ionisation_energy_eV": 4.42, "electron_affinity_eV": 3.88, "ionisation_energy_hse06_eV": 4.46, "electron_affinity_hse06_eV": 3.86, "work_function_eV": 3.86, "gap_at_face_eV": 0.0, "tensile_surface_stress_averaged_over_directions_N_per_m": 1.6, "outer_atoms_move_out_from_slab_middle_A": {"Ni": -0.24}}, "structure": {"cell": {"a": 5.905}, "sites": [["Ti", "4a", 0, 0, 0], ["Ni", "4c", 0.25, 0.25, 0.25], ["Sn", "4b", 0.5, 0.5, 0.5]], "relaxed_in": "r²SCAN", "starting_structure": "a calculated one from the Materials Project", "slab": {"atoms": 42, "thickness_A": 20.7, "surface_cell": {"a": 5.91, "b": 5.91, "gamma": 90.0}}}, "ground_state": {"method": "r²SCAN", "program": "dft", "energy_above_hull_meV_per_atom": 0, "magnetic_order": "none"}, "notes_on_the_results": {"notes": ["The face has states of its own at the Fermi level. Moments or a larger reconstruction could open a gap and lower the energy.", "HSE06 was run on a mesh that is coarse for a slab with no gap, so its band edges are less sure.", "Another cut of this face gives 2.09 J/m², as the mean of its two sides.", "The remaining notes are on the crystal's structure and ground state.", "Learned potentials relaxed some other structures of this formula and put them higher, and DFT didn't calculate them, so one may still be lower."]}, "run_times": {"this_property": ["The learned potential PET-OMat, first guess at the structure, which DFT may not use (3 atoms): 13 s on 4 vCPUs (AMD EPYC).", "The learned potential PET-OMat, screening and relaxations of candidate slabs, 3 runs (at most 128 atoms): from 25 s (1 face) to 74 s (7 faces) on 16 vCPUs, summing to 2.1 min.", "r²SCAN single point, 14 runs: from 9 s (3 atoms, 490 k-points) to 77 s (21 atoms, 35 k-points, cell with vacuum) on 4 vCPUs, summing to 8.8 min.", "r²SCAN single point, 6 runs (cell with vacuum): from 18 s (15 atoms, 169 k-points) to 1.9 min (42 atoms, 100 k-points) on 16 vCPUs (AMD EPYC), summing to 4.8 min.", "r²SCAN relaxation in a fixed cell (15 atoms, 36 k-points, cell with vacuum, 4 steps): 41 s on 4 vCPUs (Intel Xeon Platinum 8259CL).", "r²SCAN relaxation in a fixed cell, 9 runs (cell with vacuum): from 13 s (15 atoms, 36 k-points, 4 steps) to 52 s (42 atoms, 49 k-points, 2 steps) on 16 vCPUs (AMD EPYC), summing to 4.0 min.", "r²SCAN single point with band energies, 3 runs (cell with vacuum): from 23 s (21 atoms, 49 k-points, bands at 16 k-points) to 98 s (42 atoms, 100 k-points, bands at 28 k-points) on 16 vCPUs (AMD EPYC), summing to 3.3 min.", "r²SCAN single point with band energies (3 atoms, 7×7×7 k-mesh, bands at 1 k-point): 5 s on 4 vCPUs (AMD EPYC).", "HSE06 single point with band energies (3 atoms, 7×7×7 k-mesh, bands at 4 k-points): 9 s on 16 vCPUs (AMD EPYC).", "HSE06 single point, 4 runs (cell with vacuum): from 2.9 min (15 atoms, 16 k-points) to 38 min (30 atoms, 16 k-points) on 16 vCPUs, summing to 56 min.", "Together these used 19 vCPU-hours.", "These runs were for 4 cuts of its faces together."]}}